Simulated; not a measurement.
{"formula": "LiZnP", "space_group": "F-43m", "property": "relaxed structure and ground state", "method": {"name": "BLYP", "program": "dft", "in_general": "The crystal is relaxed with density functional theory in a plane-wave PAW code, using BLYP, a GGA functional, with spin. DFT starts from a learned potential's guess (PET-MAD or PET-OMat) where that lies near the starting structure, and from the starting structure too where the guess goes far. A few collinear magnetic orders are tried wherever a moment survives, and the relaxation keeps the starting symmetry unless such an order lowers it. All this is at 0 K, for perfectly ordered crystals, without zero-point energy, spin–orbit coupling, a Hubbard U or long-range dispersion forces."}, "values": {"volume_Å3_per_atom": 16.7, "density_g_per_cm3": 3.42, "formation_energy_eV_per_atom": -0.64, "band_gap_eV": 1.17, "least_direct_gap_eV": 1.17, "magnetic_order": "none"}, "structure": {"cell": {"a": 5.852}, "sites": [["Li", "4a", 0, 0, 0], ["Zn", "4b", 0.5, 0.5, 0.5], ["P", "4c", 0.25, 0.25, 0.25]], "relaxed_in": "BLYP", "starting_structure": "a measured one from the Crystallography Open Database", "before_relaxation": {"space_group": "F-43m", "cell": {"a": 5.779}, "sites": [["Li", "4a", 0, 0, 0], ["Zn", "4b", 0.5, 0.5, 0.5], ["P", "4c", 0.25, 0.25, 0.25]]}}, "measured": ["Measured at an unlisted temperature: a = 5.779 Å (Monatshefte für Chemie 80, 734, 1949; COD 1538772). The relaxed volume is 3.8% larger."], "notes_on_the_results": {"notes": ["Relaxed LiZnP: space group F-43m, 3 atoms in the primitive cell, 16.70 Å³ per atom, 3.42 g/cm³", "Neighbours: Li has 4 P at 2.53 Å and 6 Zn at 2.93 Å [LiP₄ tetrahedron]. Zn has 4 P at 2.53 Å and 6 Li at 2.93 Å [ZnP₄ tetrahedron]. P has 4 Li at 2.53 Å and 4 Zn at 2.53 Å [PLi₄Zn₄ cube].", "Formation energy: −0.640 eV per atom, from bcc Li (space group Im-3m), hcp Zn (space group P6_3/mmc) and black P (space group Cmce; measured enthalpies start from red P or else from white P, which lies higher).", "Magnetism: no moments survive from a start with parallel spins.", "Band gap (BLYP): 1.17 eV, direct, at Γ."]}, "run_times": {"this_calculation": ["BLYP single point, 2 runs (3 atoms): 3 s (6×6×6 k-mesh, spin-polarised) and 3 s (9×9×9 k-mesh) on 4 vCPUs (AMD EPYC).", "BLYP relaxation (3 atoms, 6×6×6 k-mesh, 5 steps): 4 s on 4 vCPUs (AMD EPYC).", "BLYP single point with band energies, 2 runs (3 atoms, 6×6×6 k-mesh): 3 s (bands at 45 k-points) and 3 s (bands at 2 k-points) on 4 vCPUs (AMD EPYC).", "Together these used 64 vCPU-seconds."]}}